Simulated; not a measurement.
{"formula": "CaLaPt2Zn4", "space_group": "Amm2", "property": "relaxed structure and formation energy", "method": {"name": "r²SCAN", "program": "our DFT code", "known_error": "On alloys and other crystals with few anions or none in our tests, it missed measured formation enthalpies by 0.05 eV per atom and volumes by 1.5% on average. Its competing phases and elements may have used any of our builds. Put on one zero, their energies agreed within 0.13 meV per atom in nine of ten, but about one magnetic run in fifty ended in another state."}, "notes": ["A learned potential took the relaxation's first steps, and DFT finished it. No distortion of lower symmetry was looked for, except any that an order of spins or orbitals brings, so the crystal may be unstable against one.", "The values with spin–orbit coupling rest on a further run, with no atom moved. All the others leave it out. In our tests on six compounds, our DFT code and VASP differed by 0.01 eV per atom on average in the coupling's effect on the formation energy.", "The hull is built from a list of measured and predicted phases of these elements, in the same method. Most of those were relaxed by a learned potential and then loosely by DFT, which in a few left the potential's cell as it was.", "In our tests the cohesive energies of 22 transition metals missed by 0.4 eV per atom on average, and a compound carries its elements' errors in proportion.", "The states at the Fermi level are averaged over about 0.1 eV.", "A label such as Pt1 counts that element's sites, in the structure's order.", "Our list of phases has no other structure of this formula, so none was compared."], "values": {"formation_energy_eV_per_atom": -0.707, "energy_above_hull_meV_per_atom": 34, "cohesive_energy_eV_per_atom": 3.61, "band_gap_eV": 0.0, "states_at_fermi_level_per_eV_per_atom": 0.48, "unenhanced_sommerfeld_coefficient_mJ_per_K2_per_mol_of_atoms": 1.13, "density_g_per_cm3": 8.83, "volume_Å3_per_atom": 19.53, "magnetic_order": "none", "formation_energy_with_spin_orbit_eV_per_atom": -0.69, "band_gap_with_spin_orbit_eV": 0.0, "states_at_fermi_level_with_spin_orbit_per_eV_per_atom": 0.47, "dimensions_of_bonding": 3, "is_polar": true, "nearest_neighbours_Å": {"Pt–Zn": 2.61, "La–Pt": 2.85, "Ca–Pt": 2.86}, "neighbours": {"Ca": "3 Pt (1 at 2.86 and 2 at 3.02 Å) and 10 Zn (4 at 3.15, 2 at 3.16 and 4 at 3.33 Å)", "La": "3 Pt (1 at 2.85 and 2 at 3.02 Å) and 10 Zn (2 at 3.22, 4 at 3.23 and 4 at 3.36 Å)", "Pt1": "6 Zn (4 at 2.61 and 2 at 2.62 Å) and 3 Ca (1 at 2.86 and 2 at 3.02 Å)", "Pt2": "6 Zn (4 at 2.67 and 2 at 2.70 Å) and 3 La (1 at 2.85 and 2 at 3.02 Å)", "Zn1": "3 Pt (2 at 2.61 and 1 at 2.70 Å), 4 Zn (1 at 2.76, 1 at 3.06 and 2 at 3.07 Å), 3 Ca (1 at 3.16 and 2 at 3.33 Å) and 2 La at 3.23 Å", "Zn2": "3 Pt (1 at 2.62 and 2 at 2.67 Å), 4 Zn (1 at 2.97, 1 at 3.06 and 2 at 3.07 Å), 2 Ca at 3.15 Å and 3 La (1 at 3.22 and 2 at 3.36 Å)"}, "shortest_distances_of_other_pairs_Å": {"Ca–La": 3.95}, "lowest_mixture_of_other_formulas": [{"formula": "CaPtZn", "space_group": "Pnma", "share_of_atoms": 0.375, "formation_energy_eV_per_atom": -0.862, "structure_is_by_analogy": true}, {"formula": "La3Zn22", "space_group": "I4_1/amd", "share_of_atoms": 0.223, "formation_energy_eV_per_atom": -0.314, "structure_is_from": "the Materials Project"}, {"formula": "LaPtZn", "space_group": "Pnma", "share_of_atoms": 0.214, "formation_energy_eV_per_atom": -0.972, "structure_is_by_analogy": true}, {"formula": "LaPt2Zn4", "space_group": "P4_2/mnm", "share_of_atoms": 0.188, "formation_energy_eV_per_atom": -0.74, "structure_is_from": "Alexandria"}], "energy_above_that_mixture_meV_per_atom": 34}, "structure": {"cell": {"a": 7.393, "b": 4.213, "c": 10.034}, "sites": [["Ca", "2a", 0, 0, 0], ["La", "2b", 0.5, 0, 0.1394], ["Pt", "2a", 0, 0, 0.2847], ["Pt", "2b", 0.5, 0, 0.8549], ["Zn", "4c", 0.1868, 0, 0.717], ["Zn", "4c", 0.2993, 0, 0.4238]], "relaxed_in": "r²SCAN", "before_relaxation": {"source": "a calculated one from the Open Quantum Materials Database", "space_group": "Amm2", "cell": {"a": 7.436, "b": 4.246, "c": 10.047}, "sites": [["Ca", "2a", 0, 0, 0], ["La", "2b", 0.5, 0, 0.1451], ["Pt", "2a", 0, 0, 0.2863], ["Pt", "2b", 0.5, 0, 0.8586], ["Zn", "4c", 0.1885, 0, 0.7157], ["Zn", "4c", 0.2985, 0, 0.4308]]}}, "notes_on_the_results": {"notes": ["The formation energy is relative to fcc Ca, double hcp La, fcc Pt and hcp Zn.", "No lower state came from starting with parallel spins."]}, "run_times": {"relaxation_and_ground_state": ["The learned potential PET-MAD, first guess at the structure, which DFT may not use (8 atoms): 11 s on 4 vCPUs (Intel Xeon).", "Our DFT code, r²SCAN single point, 5 runs (8 atoms): from 13 s (240 k-points, light settings) to 27 s (600 k-points) on 4 vCPUs (AMD EPYC), summing to 95 s.", "Our DFT code, r²SCAN relaxation (8 atoms, 240 k-points, 7 steps): 16 s on 16 vCPUs (AMD EPYC).", "Our DFT code, r²SCAN single point with band energies (8 atoms, 288 k-points, bands at 244 k-points): 16 s on 16 vCPUs (AMD EPYC).", "Our DFT code, r²SCAN single point with density of states (8 atoms, 108 k-points, 864-point k-mesh for the density of states): 32 s on 4 vCPUs (AMD EPYC).", "Our DFT code, r²SCAN+SOC single point with density of states (8 atoms, 108 k-points, 864-point k-mesh for the density of states): 33 s on 16 vCPUs (AMD EPYC).", "Together these used 27 vCPU-minutes."]}}